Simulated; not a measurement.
{"formula": "Ni2HfSn", "space_group": "Fm-3m", "property": "Mössbauer parameters", "of": {"nucleus": "119Sn"}, "method": {"name": "r²SCAN", "program": "dft", "known_error": "In our tests its isomer shifts missed 27 measured ones by 0.12 mm/s on average, and its splittings were typically a quarter off, and too large for tin(II)."}, "notes": ["The parameters are for atoms at rest. Velocities are for the γ ray of 23.87 keV.", "The isomer shift is against CaSnO₃ or SnO₂, from the density at the nucleus by a straight line that is fitted to the measured shifts of 27 sites. How well it ranks similar crystals hasn't been tested.", "The values leave out spin–orbit coupling.", "The remaining notes are on the crystal's structure and ground state.", "A real form can lie above another if it is made at high pressure or temperature. DFT can also misrank two forms, as r²SCAN puts rutile above anatase, and hcp Co above bcc."], "structure": {"cell": {"a": 6.227}, "sites": [["Ni", "8c", 0.25, 0.25, 0.25], ["Hf", "4a", 0, 0, 0], ["Sn", "4b", 0.5, 0.5, 0.5]], "relaxed_in": "r²SCAN", "starting_structure": "a measured one from the Crystallography Open Database"}, "values": {"sites": {"Sn": {"isomer_shift_mm_per_s": 1.19, "quadrupole_splitting_mm_per_s": 0}}}, "ground_state": {"method": "r²SCAN", "program": "dft", "energy_above_hull_meV_per_atom": 71, "magnetic_order": "none"}, "notes_on_the_results": {"notes": ["By Löwdin's projections, Sn's valence shell holds 1.28 s and 3.26 p electrons. These counts move charge from anions to cations, so they compare only between sites with like neighbours, and to about 0.03 electron. In a few test crystals an s electron was worth about +3.6 mm/s of shift, and a p electron −0.4.", "The remaining notes are on the crystal's structure and ground state.", "Another structure of this formula, one from OQMD in space group P6_3/mmc, lies 25 meV per atom below the crystal."]}, "run_times": {"this_property": ["r²SCAN single point with electric field gradients, 2 runs (4 atoms): 16 s (25×25×25 k-mesh) and 17 s (19×19×19 k-mesh) on 4 vCPUs (AMD EPYC).", "r²SCAN single point (4 atoms, 15×15×15 k-mesh): 7 s on 4 vCPUs (AMD EPYC).", "Together these used 2.7 vCPU-minutes."]}}